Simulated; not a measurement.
{"formula": "Ba3In8Al3", "space_group": "C2/m", "property": "electric field gradients and quadrupole couplings", "method": {"name": "r²SCAN", "program": "dft", "known_error": "In our tests on 74 crystals, 83 quadrupole couplings of various elements lay typically 10% from the measured ones, and within 25% four times in five, though small ones can be far off."}, "notes": ["The gradients are for atoms at rest. Vzz is the tensor's principal value of largest size. A coupling is the size of eQVzz/h, for the isotope's tabulated quadrupole moment Q (Stone, IAEA, INDC(NDS)-0833, 2021). A site's number counts its element's sites in the structure's order.", "Spin–orbit coupling is left out, which can move the gradients at and beside In. In our tests it moved some heavy elements' by next to nothing, and Bi's in Bi₂Se₃ by over half."], "caution": "Some of these results are doubtful; see the notes after them.", "values": {"sites": {"Ba1": {"Vzz_1e21_V_per_m2": 3.17, "asymmetry": 0.67, "isotope": "137Ba", "quadrupole_coupling_size_MHz": 18.1, "highest_NQR_line_MHz": 9.68}, "Ba2": {"Vzz_1e21_V_per_m2": 3.08, "asymmetry": 0.94, "isotope": "137Ba", "quadrupole_coupling_size_MHz": 17.6, "highest_NQR_line_MHz": 10.0}, "In1": {"Vzz_1e21_V_per_m2": -8.4, "asymmetry": 0.69, "isotope": "115In", "quadrupole_coupling_size_MHz": 157, "highest_NQR_line_MHz": 25.1}, "In2": {"Vzz_1e21_V_per_m2": -9.3, "asymmetry": 0.8, "isotope": "115In", "quadrupole_coupling_size_MHz": 174, "highest_NQR_line_MHz": 27.4}, "In3": {"Vzz_1e21_V_per_m2": 2.65, "asymmetry": 0.68, "isotope": "115In", "quadrupole_coupling_size_MHz": 49.5, "highest_NQR_line_MHz": 7.93}, "In4": {"Vzz_1e21_V_per_m2": -8.43, "asymmetry": 0.9, "isotope": "115In", "quadrupole_coupling_size_MHz": 157, "highest_NQR_line_MHz": 24.4}, "Al1": {"Vzz_1e21_V_per_m2": -1.16, "asymmetry": 0.65, "Vzz_axis": "at 39° to its shortest bond (to In)", "isotope": "27Al", "quadrupole_coupling_size_MHz": 4.1, "highest_NQR_line_MHz": 1.15}, "Al2": {"Vzz_1e21_V_per_m2": 0.22, "asymmetry": 0.89, "Vzz_axis": "towards a neighbouring In", "isotope": "27Al", "quadrupole_coupling_size_MHz": 0.771, "highest_NQR_line_MHz": 0.208}}}, "structure": {"cell": {"a": 18.288, "b": 4.957, "c": 10.871, "beta": 126.66}, "sites": [["Ba", "2a", 0, 0, 0], ["Ba", "4i", 0.3133, 0, 0.3132], ["In", "4i", 0.1458, 0, 0.8667], ["In", "4i", 0.1553, 0, 0.4263], ["In", "4i", 0.3411, 0, 0.9657], ["In", "4i", 0.4964, 0, 0.7002], ["Al", "2c", 0, 0, 0.5], ["Al", "4i", 0.3413, 0, 0.7074]], "relaxed_in": "r²SCAN", "starting_structure": "a calculated one from the Alexandria database"}, "ground_state": {"method": "r²SCAN", "program": "dft", "energy_above_hull_meV_per_atom": 88, "magnetic_order": "none"}, "notes_on_the_results": {"notes": ["At Al2, a coarser mesh of k-points changes the gradient by 12%.", "By Löwdin's projections, Al1's p orbital along the axis of Vzz holds 0.65 electrons, and the two across it 0.57 each on average; Al2's p orbital along the axis of Vzz holds 0.70 electrons, and the two across it 0.72 each on average. These counts move charge from anions to cations, so they compare only between sites with like neighbours, and to about 0.03 electron. In our tests an imbalance of under 0.2 electron followed the gradient poorly.", "At Ba1, Ba2, In1, In2, In3 and In4, a coarser mesh of k-points may change the gradient by up to a quarter, or by 0.04 × 10²¹ V/m² where it is small.", "Where the asymmetry is near 1, Vzz's sign and axis say little."]}, "run_times": {"this_property": ["r²SCAN single point with electric field gradients, 2 runs (14 atoms): 17 s (240 k-points) and 35 s (540 k-points) on 16 vCPUs.", "r²SCAN single point (14 atoms, 240 k-points): 21 s on 16 vCPUs (AMD EPYC).", "Together these used 19 vCPU-minutes."]}}